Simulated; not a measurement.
{"formula": "KAg2RhF6", "space_group": "R-3", "property": "orbital make-up of the electronic states", "method": {"name": "r²SCAN, with Löwdin's projections of the states", "program": "our DFT code", "known_error": "In our tests on 61 crystals, our DFT code and VASP agreed within 0.05 eV on a centre and 1 point on a share nine times in ten, but another choice of orbitals often changes a share by 10 to 60% of itself, and typically moves a centre by 0.1 eV, or by 0.3 for an early metal's d and 0.7 for a metal's p."}, "notes": ["Our DFT code projects the states on free atoms' orbitals, made orthogonal by Löwdin's method, and our own script averages over energy, so counts and shares are approximate.", "A shell's centre is the mean energy of the middle 80% of its filled states, over all its element's atoms, and its marks are the means around their 10% and 90% points. Its count includes its share of the bonds, so a formally empty shell has one too.", "What a shell has below the lowest energy that is counted, as in the 2s bands of N, O and F, is left out, so its count can be short.", "Energies are from the valence-band top, and states are counted down to −12 eV, or −17 for K 3p. A shell may have gaps between its marks, so its centre is a mean and needn't be a level. Weight in a distant band can pull a mark far out, and the centre too.", "The shares of the highest filled and the lowest empty state are means over any states that are degenerate with them. Those within 0.3 eV can differ, since a flatter band nearby can outweigh that state.", "The remaining notes are on the crystal's structure and ground state.", "r²SCAN puts Cu's and Ag's filled d levels too high, so such a compound's gap is typically 1 to 2 eV too narrow, and can close."], "caution": "Some of these results are doubtful; see the notes after them.", "values": {"filled_shells": {"K 3p": {"electrons_per_atom": 6.0, "centre_eV": -11.95, "lower_mark_eV": -12.0, "upper_mark_eV": -11.9}, "Ag 4d": {"electrons_per_atom": 9.9, "centre_eV": -1.44, "lower_mark_eV": -3.0, "upper_mark_eV": -1.0}, "Rh 4d": {"electrons_per_atom": 7.1, "centre_eV": -1.87, "lower_mark_eV": -6.0, "upper_mark_eV": -0.1}, "F 2p": {"electrons_per_atom": 5.6, "centre_eV": -4.47, "lower_mark_eV": -5.9, "upper_mark_eV": -2.4}}, "shares_within_0.3_eV_of_the_valence_band_top_percent": {"Rh 4d": 68, "F 2p": 23, "Ag 4d": 7, "the rest": 2}, "shares_within_0.3_eV_of_the_conduction_band_bottom_percent": {"F 2p": 4, "Rh 4d": 2, "Ag 4d": 1, "the rest": 92}, "shares_of_the_highest_filled_state_percent": {"Rh 4d": 60, "F 2p": 26, "Ag 4d": 13, "the rest": 2}, "shares_of_the_lowest_empty_state_percent": {"F 2p": 2, "Ag 4d": 1, "the rest": 96}}, "structure": {"cell": {"a": 6.153, "c": 14.189}, "sites": [["K", "3a", 0, 0, 0], ["Ag", "6c", 0, 0, 0.2678], ["Rh", "3b", 0, 0, 0.5], ["F", "18f", 0.0061, 0.267, 0.5804]], "relaxed_in": "r²SCAN", "starting_structure": "a calculated one from the Alexandria database"}, "ground_state": {"method": "r²SCAN", "program": "our DFT code", "energy_above_hull_meV_per_atom": 31, "magnetic_order": "none"}, "notes_on_the_results": {"notes": ["The highest energy at which K 3p holds most of the states is −11.92 eV, and the next band begins 5.60 eV above that.", "The rest of the states lies in shells that aren't named, such as most elements' outer s, or in no orbital, as between the atoms. At the conduction-band bottom it is so large that the named shells are a poor description. Most metals' empty p shells aren't projected on, so their neighbours' counts and shares take in part of that weight."]}, "run_times": {"this_property": ["Our DFT code, r²SCAN single point with density of states (10 atoms, 5×5×5 k-mesh, 11×11×11 k-mesh for the density of states): 30 s on 16 vCPUs (Intel Xeon)."]}}